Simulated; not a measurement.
{"formula": "Sr2Ag2Sn", "space_group": "C2/c", "property": "plasma frequency and Fermi velocity", "method": {"name": "r²SCAN", "program": "The DFT code and BoltzTraP2 26.3.1", "known_error": "In our tests on 28 metals, its plasma frequencies missed the measured ones by 13% in the median and were mostly too high, most of all in the magnets Fe and FeSn, at 1.7 and 2.6 times the measured."}, "notes": ["BoltzTraP2 interpolated the bands from 1531 irreducible k-points. The sums over the Fermi surface are at 300 K, without spin–orbit coupling. The plasma frequency is Drude's, unscreened. All electrons are taken to have one mean free path λ, which isn't calculated. Correlations that make electrons heavier are left out."], "structure": {"cell": {"a": 10.635, "b": 6.08, "c": 8.901, "beta": 104.94}, "sites": [["Sr", "8f", 0.1506, 0.1449, 0.1507], ["Ag", "8f", 0.1357, 0.3661, 0.4955], ["Sn", "4e", 0, 0.6692, 0.25]], "relaxed_in": "r²SCAN", "starting_structure": "a calculated one from the Open Quantum Materials Database"}, "values": {"plasma_frequency_eV": 1.58, "rms_fermi_velocity_1e5_m_per_s": 4.13, "resistivity_times_mean_free_path_1e-16_ohm_m2": 87.8, "lowest_plasma_frequency_eV": 1.23, "highest_plasma_frequency_eV": 1.91, "resistivity_times_mean_free_path_along_best_axis_1e-16_ohm_m2": 65.1, "resistivity_times_mean_free_path_along_worst_axis_1e-16_ohm_m2": 129}, "ground_state": {"method": "r²SCAN", "program": "dft", "energy_above_hull_meV_per_atom": 10, "magnetic_order": "none"}, "notes_on_the_results": {"notes": ["The plasma frequency is 1.91 eV at 12° from [10−1], 1.54 at 21° from the normal to the ab plane and 1.23 along b, with a root mean square of 1.58. On their own k-mesh, these sums have 0.16 states per eV and atom at the Fermi level.", "The resistivity times λ is 65.1 × 10⁻¹⁶ Ω m² at 13° from [10−1], 90.7 at 21° from the normal to the ab plane and 129 along b, with a harmonic mean of 87.8."]}, "run_times": {"this_property": ["r²SCAN single point with band energies, 8 runs (10 atoms, 192 k-points): from 13 s (bands at 85 k-points) to 43 s (bands at 766 k-points) on 16 vCPUs (AMD EPYC), summing to 3.5 min.", "BoltzTraP2, band interpolation and Boltzmann transport, 4 runs (10 atoms): from 2 s (5 bands, 85 irreducible k-points) to 10 s (5 bands, 1,531 irreducible k-points) on 4 vCPUs (AMD EPYC), summing to 18 s.", "Together these used 58 vCPU-minutes."]}}